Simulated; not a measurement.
{"formula": "ScNiIrSi3", "space_group": "I4/mmm", "property": "electric field gradients and quadrupole couplings", "method": {"name": "r²SCAN", "program": "our DFT code", "known_error": "These runs use's own PAW data, which differ from the ground state's."}, "notes": ["The gradients are for atoms at rest. Vzz is the tensor's principal value of largest size. A coupling is the size of eQVzz/h, for the isotope's tabulated quadrupole moment Q (Stone, IAEA, INDC(NDS)-0833, 2021). A site's number counts its element's sites in the structure's order.", "Spin–orbit coupling is left out, which can move the gradients at and beside Ir. In our tests it moved some heavy elements' by next to nothing, and Bi's in Bi₂Se₃ by over half."], "caution": "Some of these results are doubtful; see the notes after them.", "structure": {"cell": {"a": 3.926, "c": 23.344}, "sites": [["Sc", "4e", 0, 0, 0.1464], ["Ni", "4e", 0, 0, 0.4027], ["Ir", "4d", 0, 0.5, 0.25], ["Si", "4e", 0, 0, 0.3077], ["Si", "8g", 0, 0.5, 0.0507]], "relaxed_in": "r²SCAN", "starting_structure": "a calculated one, made by putting other elements into a structure from the Materials Project or the Crystallography Open Database and relaxing it with the learned potential PET-OMat"}, "values": {"sites": {"Sc": {"Vzz_1e21_V_per_m2": -0.63, "asymmetry": 0.0, "isotope": "45Sc", "quadrupole_coupling_size_MHz": 3.35, "highest_NQR_line_MHz": 0.718}, "Ni": {"Vzz_1e21_V_per_m2": -3.6, "asymmetry": 0.0, "isotope": "61Ni", "quadrupole_coupling_size_MHz": 14.1, "highest_NQR_line_MHz": 7.05}, "Ir": {"Vzz_1e21_V_per_m2": 20.4, "asymmetry": 0.0, "Vzz_axis": "along c", "isotope": "191Ir", "quadrupole_coupling_size_MHz": 402, "highest_NQR_line_MHz": 201}, "Si1": {"Vzz_1e21_V_per_m2": -2.2, "asymmetry": 0.0}, "Si2": {"Vzz_1e21_V_per_m2": 5.29, "asymmetry": 0.3}}}, "ground_state": {"method": "r²SCAN", "program": "our DFT code", "energy_above_hull_meV_per_atom": 37, "magnetic_order": "none"}, "notes_on_the_results": {"notes": ["By Löwdin's projections in our DFT code, Ir's d orbitals hold 8.12 electrons, and dxy + dx²−y² − (dxz + dyz)/2 − dz² is −0.12, with z along the axis of Vzz. These counts move charge from anions to cations, so they compare only between sites with like neighbours, and to about 0.03 electron. A positive imbalance makes Vzz more positive, but uneven p orbitals, which aren't counted, often outweigh it.", "The gradient at Ir is less sure than the known error says.", "The gradient at Ni is less sure than the known error says. In our repeats of gradients over 0.3 × 10²¹ V/m² that passed our other checks, our DFT code's and VASP's sizes differed by over a quarter at 17 of 48 sites of Ni, against 4% of the sites of most other elements.", "At Sc, Ni, Si1 and Si2, a coarser mesh of k-points may change the gradient by up to a quarter, or by 0.04 × 10²¹ V/m² where it is small."]}, "run_times": {"this_property": ["Our DFT code, r²SCAN single point with electric field gradients (12 atoms, 1,024 k-points): 39 s on 4 vCPUs (Intel Xeon).", "Our DFT code, r²SCAN single point with electric field gradients on a coarser k-mesh as a check (12 atoms, 675 k-points): 21 s on 4 vCPUs (Intel Xeon).", "Our DFT code, r²SCAN single point (12 atoms, 675 k-points): 34 s on 4 vCPUs (AMD EPYC).", "Together these used 6.3 vCPU-minutes."]}}